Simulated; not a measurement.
{"formula": "ZnRh2O4", "space_group": "Fd-3m", "property": "orbital make-up of the electronic states", "method": {"name": "r²SCAN, with Löwdin's projections of the states", "program": "our DFT code", "known_error": "In our tests on 61 crystals, our DFT code and VASP agreed within 0.05 eV on a centre and 1 point on a share nine times in ten, but another choice of orbitals often changes a share by 10 to 60% of itself, and typically moves a centre by 0.1 eV, or by 0.3 for an early metal's d and 0.7 for a metal's p."}, "notes": ["Our DFT code projects the states on free atoms' orbitals, made orthogonal by Löwdin's method, and our own script averages over energy, so counts and shares are approximate.", "A shell's centre is the mean energy of the middle 80% of its filled states, over all its element's atoms, and its marks are the means around their 10% and 90% points. Its count includes its share of the bonds, so a formally empty shell has one too.", "What a shell has below the lowest energy that is counted, as in the 2s bands of N, O and F, is left out, so its count can be short.", "In our tests against measurement (in arXiv:1505.05245 and arXiv:2007.11150), r²SCAN put the d states of Zn and Cd 1.6 to 3.2 eV too high.", "Energies are from the valence-band top, and states are counted down to −12 eV, or −17 for Zn 3d. A shell may have gaps between its marks, so its centre is a mean and needn't be a level. Weight in a distant band can pull a mark far out, and the centre too.", "The shares of the highest filled and the lowest empty state are means over any states that are degenerate with them. Those within 0.3 eV can differ, since a flatter band nearby can outweigh that state.", "The rest of the states lies in shells that aren't named, such as most elements' outer s, or in no orbital, as between the atoms. Most metals' empty p shells aren't projected on, so their neighbours' counts and shares take in part of that weight.", "The remaining notes are on the crystal's structure and ground state.", "The gap of an oxide of Zn, Cd, In or tetravalent Sn in r²SCAN is often half the real one."], "values": {"filled_shells": {"Zn 3d": {"electrons_per_atom": 9.9, "centre_eV": -6.05, "lower_mark_eV": -7.1, "upper_mark_eV": -4.1}, "Rh 4d": {"electrons_per_atom": 7.3, "centre_eV": -2.26, "lower_mark_eV": -6.5, "upper_mark_eV": -0.2}, "O 2p": {"electrons_per_atom": 5.0, "centre_eV": -4.87, "lower_mark_eV": -7.1, "upper_mark_eV": -1.6}}, "shares_within_0.3_eV_of_the_valence_band_top_percent": {"Rh 4d": 73, "O 2p": 24, "Zn 3d": 1, "the rest": 3}, "shares_within_0.3_eV_of_the_conduction_band_bottom_percent": {"Rh 4d": 58, "O 2p": 15, "the rest": 26}, "shares_of_the_highest_filled_state_percent": {"Rh 4d": 64, "O 2p": 34, "Zn 3d": 1, "the rest": 1}, "shares_of_the_lowest_empty_state_percent": {"Rh 4d": 60, "O 2p": 11, "the rest": 29}}, "structure": {"origin_choice": 2, "cell": {"a": 8.52}, "sites": [["Zn", "8a", 0.125, 0.125, 0.125], ["Rh", "16d", 0.5, 0.5, 0.5], ["O", "32e", 0.2599, 0.2599, 0.2599]], "relaxed_in": "r²SCAN", "starting_structure": "a measured one from the Crystallography Open Database"}, "ground_state": {"method": "r²SCAN", "program": "our DFT code", "energy_above_hull_meV_per_atom": 0, "magnetic_order": "none"}, "run_times": {"this_property": ["Our DFT code, r²SCAN single point with density of states (14 atoms, 5×5×5 k-mesh, 11×11×11 k-mesh for the density of states): 6 s on 16 vCPUs (AMD EPYC)."]}}